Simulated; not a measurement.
{"formula": "Ti3NbMn2", "space_group": "P4/mmm", "property": "magnetic ordering temperature, exchange couplings and magnons", "method": {"name": "r²SCAN linear response, with a classical Monte Carlo", "program": "The DFT code and UppASD 6.0.2"}, "notes": ["The spins are turned slightly, with all the electrons free to relax, and the energy is mapped on E = −Σ J e·e over pairs of unit vectors, so a positive J favours parallel spins.", "The Curie–Weiss temperature is much rougher than an ordering temperature, and can have the wrong sign where couplings compete.", "A coupling's neighbours are the number of such pairs that an atom of its first site has, on average.", "An element's sites are numbered as they come in the structure.", "The remaining notes are on the crystal's structure and ground state.", "r²SCAN can give a metal moments that are too large, or that the real one lacks, and can choose the wrong order."], "caution": "Some of these results are doubtful; see the notes after them.", "values": {"curie_temperature_K": 473, "mean_field_temperature_K": 678, "curie_weiss_temperature_K": 678, "model_keeps_the_order": true, "magnon_bandwidth_meV": 420, "mean_spins_by_hirshfeld_partitioning_μB": {"Mn": 1.27}, "chief_couplings": [{"pair": "Mn–Mn", "distance_Å": 3.0, "neighbours": 4, "J_meV": 26.3}, {"pair": "Mn–Mn", "distance_Å": 3.04, "neighbours": 1, "J_meV": 14.2}, {"pair": "Mn–Mn", "distance_Å": 4.24, "neighbours": 4, "J_meV": 8.4}, {"pair": "Mn–Mn", "distance_Å": 4.27, "neighbours": 4, "J_meV": 4.8}, {"pair": "Mn–Mn", "distance_Å": 5.22, "neighbours": 4, "J_meV": 1.1}, {"pair": "Mn–Mn", "distance_Å": 6.0, "neighbours": 4, "J_meV": -3.1}, {"pair": "Mn–Mn", "distance_Å": 6.82, "neighbours": 1, "J_meV": -1.5}, {"pair": "Mn–Mn", "distance_Å": 8.03, "neighbours": 4, "J_meV": 0.9}]}, "structure": {"cell": {"a": 3.001, "c": 9.859}, "sites": [["Ti", "1a", 0, 0, 0], ["Ti", "2g", 0, 0, 0.2981], ["Nb", "1d", 0.5, 0.5, 0.5], ["Mn", "2h", 0.5, 0.5, 0.1541]], "relaxed_in": "r²SCAN", "starting_structure": "a calculated one from the Alexandria database"}, "ground_state": {"method": "r²SCAN", "program": "dft", "energy_above_hull_meV_per_atom": 36, "magnetic_order": "ferrimagnetic", "kind_of_order_is_decided_in_this_method": false}, "notes_on_the_results": {"notes": ["In this calculation it is a metal. The moments on Ti1 (0.66 μB) and Ti2 (0.47 μB) count as induced, and not as spins. Induced moments are by Hirshfeld's partitioning. The spins of Mn are given the atoms' own moments, by Hirshfeld's partitioning, since the DFT code's figure for the moment that turns with each is much smaller, or of the other sign. The magnons depend on that choice, and are rough.", "All of one atom's couplings add up to: Mn +175 meV. The model fades them out between 12 and 24 Å, and each sum is of the faded ones, though the chief couplings are given whole.", "In the model this order is stable against every small turn, so no spiral, canting or other order lies lower.", "The magnons are from linear spin-wave theory without anisotropy, and the stiffness D of ħω = Dq² is 1180 meV Å², the geometric mean of three principal values that run from 340 to 2200. That is an exchange stiffness A of 4.7 pJ/m. The stiffness is for the crystal's own net moment, which is 0.35 times the sum of the model's spins. With the two so far apart, neither stiffness is given as a value. The higher magnons would be broadened by the electrons' spin flips.", "The response is on a k-mesh of 972 points, with a smearing of 0.1 eV.", "A metal's distant couplings converge slowly. In our test on 142 metals of up to 16 atoms, by the force theorem, a k-mesh 1.5 times as fine, with the couplings faded out by 36 Å, changed the mean-field temperature by a median 1%. It changed those stiffnesses and magnon speeds that we would give as values by a median 3%, and one in ten by over 14%, and it reversed the order's stability against small turns in 9 of the metals.", "The remaining notes are on the crystal's structure and ground state.", "The magnetic order is undecided, since the lowest states are too close to rank with confidence."]}, "run_times": {"this_property": ["r²SCAN single point (6 atoms, 243 k-points, spin-polarised, light settings): 9 s on 4 vCPUs (AMD EPYC).", "r²SCAN single point with exchange couplings (6 atoms, 972 k-points, spin-polarised): 12 min on 4 vCPUs (Intel Xeon).", "UppASD, classical Heisenberg Monte Carlo temperature scan with the model's ground state and spin waves (2 spins and 1,329 couplings per cell, supercells of some thousands of spins): 6.0 min on 4 vCPUs (Intel Xeon).", "Together these used 73 vCPU-minutes."]}}